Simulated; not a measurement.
{"material": "amorphous Al₃₅Sn₃₁In₂₀Ga₁₄ oxide", "nominal_atomic_percent": {"Al": 13.18, "Ga": 5.27, "In": 7.53, "O": 62.34, "Sn": 11.68}, "how_its_cells_were_made": "The learned potential PET-MAD-S 1.6 cooled 6 melts of about 100 atoms (starting temperature 3300 to 3600 K) at 73 to 80 K/ps, with its pressure corrected to DFT's, to 45% of their starting temperature, and then to 300 K in a few ps. VASP, in r²SCAN+rVV10 without spin, then relaxed each glass's atoms and volume at 0 K. Springs kept the hot anions from pairing. So fast a quench leaves more disorder than a real glass has, and the composition may really crystallise or unmix.", "cell": "Number 2 of 6. One cell's values scatter about the glass's.", "atoms_in_the_cell": {"Al": 13, "Ga": 6, "In": 7, "O": 61, "Sn": 11}, "structure": {"method": "A learned potential's quench, last relaxed in r²SCAN+rVV10 by our DFT code.", "cubic_cell_side_angstrom": 10.612, "positions_angstrom": {"Al": [[1.78, 0.65, 2.43], [1.36, 5.0, 5.2], [8.0, 7.68, 9.91], [5.9, 1.22, 4.15], [6.1, 5.22, 7.13], [3.98, 0.73, 8.08], [3.86, 3.58, 6.89], [6.72, 9.97, 1.46], [7.79, 7.87, 6.56], [4.16, 0.24, 0.28], [6.97, 6.11, 4.41], [8.69, 2.38, 4.27], [9.29, 5.48, 7.37]], "Ga": [[3.6, 7.77, 10.46], [0.49, 2.92, 6.88], [6.33, 2.42, 1.59], [9.61, 1.48, 9.12], [0.17, 7.51, 5.47], [9.91, 9.89, 0.45]], "In": [[6.11, 6.94, 1.93], [9.78, 2.28, 1.61], [9.68, 0.2, 6.1], [2.0, 2.91, 10.08], [2.19, 5.74, 7.92], [3.36, 3.42, 2.8], [6.85, 10.09, 8.77]], "O": [[2.08, 10.03, 3.95], [3.62, 1.83, 6.75], [0.93, 1.14, 6.4], [6.64, 6.61, 6.07], [5.74, 0.86, 7.95], [9.28, 6.96, 6.43], [3.4, 1.28, 9.67], [1.92, 6.64, 5.89], [10.57, 6.51, 1.73], [2.15, 3.72, 6.17], [8.16, 2.9, 9.07], [2.97, 10.06, 7.3], [7.97, 4.78, 3.94], [2.87, 7.64, 3.11], [1.82, 7.84, 0.5], [8.06, 9.35, 5.69], [5.65, 3.47, 6.98], [7.59, 7.48, 3.48], [3.36, 0.09, 1.82], [4.48, 0.35, 4.69], [7.5, 6.43, 0.47], [0.63, 9.98, 1.76], [7.53, 8.17, 8.24], [9.64, 8.2, 10.32], [7.85, 4.58, 7.01], [2.68, 4.97, 3.95], [0.41, 2.57, 8.71], [5.86, 0.8, 0.71], [4.48, 6.43, 0.83], [9.35, 2.51, 6.1], [0.23, 10.44, 9.34], [6.19, 5.32, 8.93], [5.2, 2.47, 3.06], [5.41, 5.81, 3.63], [5.32, 8.86, 1.91], [3.71, 6.57, 9.05], [0.09, 5.85, 4.34], [9.09, 0.94, 0.17], [3.42, 3.93, 8.62], [10.13, 3.27, 3.47], [1.04, 7.45, 8.52], [0.31, 9.14, 6.43], [2.22, 1.93, 3.69], [4.17, 9.41, 9.9], [7.89, 2.26, 2.55], [9.12, 5.93, 9.13], [10.29, 8.42, 3.9], [1.19, 1.93, 1.23], [8.47, 0.66, 7.84], [3.45, 3.74, 0.77], [1.29, 5.02, 9.8], [8.48, 9.59, 1.76], [6.66, 10.5, 3.26], [6.18, 3.88, 0.49], [4.29, 5.37, 6.44], [7.12, 1.94, 5.19], [9.37, 0.63, 4.09], [4.62, 8.26, 4.97], [7.02, 9.09, 10.5], [9.24, 4.25, 0.96], [0.21, 4.82, 6.91]], "Sn": [[0.32, 6.64, 10.29], [7.81, 4.62, 10.13], [2.6, 0.78, 5.38], [3.8, 6.5, 4.73], [1.31, 9.37, 8.11], [7.42, 2.52, 7.15], [4.53, 4.93, 10.09], [8.43, 9.41, 3.7], [9.57, 5.13, 2.86], [4.05, 9.38, 3.42], [1.08, 8.12, 2.45]]}}, "density": {"method": "The volume that VASP's r²SCAN+rVV10 gave after the learned potential's quench.", "known_error": "It was 4% from the measured density (root mean square) in 45 oxide glasses and dense films.", "g_per_cm3": 5.36}, "thermal_conductivity": {"method": "Calculated by the harmonic theory of Allen and Feldman, in r²SCAN+rVV10 without spin, by our plane-wave PAW DFT code. That relaxed the cell's atoms again at its volume, to 0.003 eV/Å, and found its force constants by perturbation theory, at 500 eV and Γ. They were interpolated to 4×4×4 wavevectors, with the long-ranged forces of the Born charges. A mode's diffusivity sums its couplings to the others by the heat flux, and we gave that sum's delta function a Gaussian's standard deviation of 1.3 meV, which is four spacings of the lower half of the modes. The modes have Bose–Einstein statistics, and the structure is frozen at every temperature. Anharmonicity, the long free paths of sound waves, any electrons' heat and a film's interfaces are left out.", "known_error": "It usually reads low, and it failed its check on films. For about 55 bulk oxide glasses at room temperature, it gave a median 0.8 of the measured value, and 0.65 to 1.1 for eight in ten. About a quarter of those were measured as diffusivities, which we multiplied by our own heat capacities. For 19 oxide and nitride films the median was 0.8 too, but that range was 0.5 to 1.6, and it predicted the changes between one laboratory's films no better than assuming none. In–Zn and In–Ga–Zn oxides read 0.45 to 0.75, and no oxide of Hf or Zr could be checked. Other temperatures are nearly unchecked, and the cold values can be much lower still, as Si₃N₄'s was at 100 K.", "at_300_k_w_per_m_k": 0.815, "along_x_y_and_z_at_300_k_w_per_m_k": [0.782, 0.83, 0.833], "by_temperature_w_per_m_k": {"100 K": 0.405, "150 K": 0.559, "200 K": 0.672, "250 K": 0.755, "300 K": 0.815, "400 K": 0.892, "500 K": 0.936, "600 K": 0.962}}, "dielectric_response": {"method": "Perturbation theory in r²SCAN+rVV10 by our DFT code, on a shifted 2×2×2 mesh, with the ions' part from the harmonic modes at Γ. One soft mode can dominate that part in a cell.", "known_error": "These weren't themselves checked against measurements. In 356 oxide cells both constants were a median 2% above those of a method in VASP, whose static constant erred by about 25% against measured oxides. That one was 1.6 to 1.8 times too high for five of nine films with much La or Zr, and only 0.4 to 0.6 of the four highest measured constants, those of Nb₂O₅, SrTa₂O₆, LaLuO₃ and a bismuth borate.", "electronic_dielectric_constant": 3.64, "static_dielectric_constant": 11.2, "mean_born_charges_e": {"Al": 2.86, "Ga": 2.98, "In": 3.21, "O": -1.99, "Sn": 3.97}}, "run_times": ["r²SCAN+rVV10 relaxation, perturbation theory with a field and Allen–Feldman sums in our DFT code (98 atoms): 461 s on 16 vCPUs (AMD EPYC)."]}